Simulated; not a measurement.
{"formula": "Bi6CdNb3O18", "space_group": "P1", "property": "electric field gradients and quadrupole couplings", "method": {"name": "r²SCAN", "program": "dft", "known_error": "In our tests on 74 crystals, none a known magnet or with a U, 83 quadrupole couplings lay typically 10% from the measured ones, but small ones can be far off, and in four salts with nearly degenerate d orbitals Fe's Mössbauer splittings were mostly 1.6 to 3 times too large."}, "notes": ["The gradients are for atoms at rest. Vzz is the tensor's principal value of largest size. A coupling is the size of eQVzz/h, for the isotope's tabulated quadrupole moment Q (Stone, IAEA, INDC(NDS)-0833, 2021, and for Bi arXiv:2503.19488). A site's number counts its element's sites in the structure's order. The gradients are calculated with harder PAW data than usual, which can change the gradients at elements other than Bi by about a tenth.", "Spin–orbit coupling is left out, which can move the gradients at and beside Bi. In our tests it moved some heavy elements' by next to nothing, and Bi's in Bi₂Se₃ by over half.", "The gradients are those of the magnetic state, whose order, uneven filling of the orbitals or slight distortion can give a site a gradient or an asymmetry that the structure's symmetry forbids. Where it makes a site's atoms differ, the largest is given. An NQR line leaves out the hyperfine field of that order, which would split it.", "The remaining notes are on the crystal's structure and ground state.", "The gap of an oxide of Zn, Cd, In or tetravalent Sn in r²SCAN is often half the real one.", "r²SCAN can choose the wrong magnetic order, or give one to a crystal that really has none."], "caution": "Some of these results are doubtful; see the notes after them.", "values": {"sites": {"Bi1": {"Vzz_1e21_V_per_m2": -49.4, "asymmetry": 0.23, "Vzz_axis": "at 26° to its shortest bond (to O)", "isotope": "209Bi", "quadrupole_coupling_size_MHz": 504, "highest_NQR_line_MHz": 83.7}, "Bi2": {"Vzz_1e21_V_per_m2": -56.9, "asymmetry": 0.41, "Vzz_axis": "towards a neighbouring O", "isotope": "209Bi", "quadrupole_coupling_size_MHz": 580, "highest_NQR_line_MHz": 95.4}, "Bi3": {"Vzz_1e21_V_per_m2": -21.1, "asymmetry": 0.19, "Vzz_axis": "at 21° to its shortest bond (to O)", "isotope": "209Bi", "quadrupole_coupling_size_MHz": 215, "highest_NQR_line_MHz": 35.7}, "Bi4": {"Vzz_1e21_V_per_m2": -52.8, "asymmetry": 0.72, "Vzz_axis": "at 30° to its shortest bond (to O)", "isotope": "209Bi", "quadrupole_coupling_size_MHz": 539, "highest_NQR_line_MHz": 85.9}, "Bi5": {"Vzz_1e21_V_per_m2": -41.5, "asymmetry": 0.64, "Vzz_axis": "at 35° to its shortest bond (to O)", "isotope": "209Bi", "quadrupole_coupling_size_MHz": 423, "highest_NQR_line_MHz": 68.1}, "Bi6": {"Vzz_1e21_V_per_m2": -22.1, "asymmetry": 0.76, "Vzz_axis": "towards a neighbouring O", "isotope": "209Bi", "quadrupole_coupling_size_MHz": 225, "highest_NQR_line_MHz": 35.7}, "Cd": {"Vzz_1e21_V_per_m2": -8.02, "asymmetry": 0.54}, "Nb1": {"Vzz_1e21_V_per_m2": 5.64, "asymmetry": 0.43, "isotope": "93Nb", "quadrupole_coupling_size_MHz": 43.7, "highest_NQR_line_MHz": 7.17}, "Nb2": {"Vzz_1e21_V_per_m2": 8.69, "asymmetry": 0.68, "isotope": "93Nb", "quadrupole_coupling_size_MHz": 67.2, "highest_NQR_line_MHz": 10.8}, "Nb3": {"Vzz_1e21_V_per_m2": 5.71, "asymmetry": 0.59, "isotope": "93Nb", "quadrupole_coupling_size_MHz": 44.2, "highest_NQR_line_MHz": 7.15}, "O1": {"Vzz_1e21_V_per_m2": 2.34, "asymmetry": 0.7, "isotope": "17O", "quadrupole_coupling_size_MHz": 1.45, "highest_NQR_line_MHz": 0.403}, "O2": {"Vzz_1e21_V_per_m2": -5.48, "asymmetry": 0.09, "isotope": "17O", "quadrupole_coupling_size_MHz": 3.39, "highest_NQR_line_MHz": 1.02}, "O3": {"Vzz_1e21_V_per_m2": 5.53, "asymmetry": 0.68, "isotope": "17O", "quadrupole_coupling_size_MHz": 3.42, "highest_NQR_line_MHz": 0.955}, "O4": {"Vzz_1e21_V_per_m2": -1.27, "asymmetry": 0.68, "isotope": "17O", "quadrupole_coupling_size_MHz": 0.785, "highest_NQR_line_MHz": 0.219}, "O5": {"Vzz_1e21_V_per_m2": 3.96, "asymmetry": 0.48, "isotope": "17O", "quadrupole_coupling_size_MHz": 2.45, "highest_NQR_line_MHz": 0.705}, "O6": {"Vzz_1e21_V_per_m2": -4.65, "asymmetry": 0.4, "isotope": "17O", "quadrupole_coupling_size_MHz": 2.88, "highest_NQR_line_MHz": 0.839}, "O7": {"Vzz_1e21_V_per_m2": -1.48, "asymmetry": 0.37, "isotope": "17O", "quadrupole_coupling_size_MHz": 0.919, "highest_NQR_line_MHz": 0.269}, "O8": {"Vzz_1e21_V_per_m2": 6.6, "asymmetry": 0.21, "isotope": "17O", "quadrupole_coupling_size_MHz": 4.09, "highest_NQR_line_MHz": 1.22}, "O9": {"Vzz_1e21_V_per_m2": 2.27, "asymmetry": 0.52, "isotope": "17O", "quadrupole_coupling_size_MHz": 1.4, "highest_NQR_line_MHz": 0.402}, "O10": {"Vzz_1e21_V_per_m2": 1.26, "asymmetry": 0.64, "isotope": "17O", "quadrupole_coupling_size_MHz": 0.781, "highest_NQR_line_MHz": 0.219}, "O11": {"Vzz_1e21_V_per_m2": -4.25, "asymmetry": 0.49, "isotope": "17O", "quadrupole_coupling_size_MHz": 2.63, "highest_NQR_line_MHz": 0.758}, "O12": {"Vzz_1e21_V_per_m2": -2.86, "asymmetry": 0.81, "isotope": "17O", "quadrupole_coupling_size_MHz": 1.77, "highest_NQR_line_MHz": 0.482}, "O13": {"Vzz_1e21_V_per_m2": 6.54, "asymmetry": 0.43, "isotope": "17O", "quadrupole_coupling_size_MHz": 4.05, "highest_NQR_line_MHz": 1.17}, "O14": {"Vzz_1e21_V_per_m2": 2.24, "asymmetry": 0.89, "isotope": "17O", "quadrupole_coupling_size_MHz": 1.39, "highest_NQR_line_MHz": 0.374}, "O15": {"Vzz_1e21_V_per_m2": -5.96, "asymmetry": 0.93, "isotope": "17O", "quadrupole_coupling_size_MHz": 3.69, "highest_NQR_line_MHz": 0.988}, "O16": {"Vzz_1e21_V_per_m2": -5.63, "asymmetry": 0.35, "isotope": "17O", "quadrupole_coupling_size_MHz": 3.49, "highest_NQR_line_MHz": 1.02}, "O17": {"Vzz_1e21_V_per_m2": -1.63, "asymmetry": 0.43, "isotope": "17O", "quadrupole_coupling_size_MHz": 1.01, "highest_NQR_line_MHz": 0.292}, "O18": {"Vzz_1e21_V_per_m2": -2.75, "asymmetry": 0.43, "isotope": "17O", "quadrupole_coupling_size_MHz": 1.7, "highest_NQR_line_MHz": 0.493}}}, "structure": {"cell": {"a": 5.468, "b": 5.571, "c": 13.48, "alpha": 89.48, "beta": 78.73, "gamma": 89.94}, "sites": [["Bi", "1a", 0, 0, 0], ["Bi", "1a", 0.0387, 0.5278, 0.804], ["Bi", "1a", 0.2772, 0.5615, 0.3966], ["Bi", "1a", 0.4235, 0.531, 0.0014], ["Bi", "1a", 0.5937, 0.0503, 0.8076], ["Bi", "1a", 0.7845, 0.0455, 0.3929], ["Cd", "1a", 0.8658, 0.6024, 0.2215], ["Nb", "1a", 0.1912, 0.1066, 0.5797], ["Nb", "1a", 0.3596, 0.1202, 0.2329], ["Nb", "1a", 0.6871, 0.6016, 0.5776], ["O", "1a", 0.0395, 0.1405, 0.7128], ["O", "1a", 0.0289, 0.6319, 0.0652], ["O", "1a", 0.0413, 0.3182, 0.3026], ["O", "1a", 0.1291, 0.8618, 0.2933], ["O", "1a", 0.2663, 0.3004, 0.9025], ["O", "1a", 0.3067, 0.8161, 0.9026], ["O", "1a", 0.3499, 0.1147, 0.0985], ["O", "1a", 0.3791, 0.1604, 0.4185], ["O", "1a", 0.3967, 0.4126, 0.5863], ["O", "1a", 0.4541, 0.9026, 0.5919], ["O", "1a", 0.484, 0.4456, 0.2444], ["O", "1a", 0.6636, 0.9704, 0.245], ["O", "1a", 0.6775, 0.6693, 0.4177], ["O", "1a", 0.7209, 0.6159, 0.7104], ["O", "1a", 0.7574, 0.3149, 0.8946], ["O", "1a", 0.8036, 0.8198, 0.8936], ["O", "1a", 0.9313, 0.3584, 0.53], ["O", "1a", 0.9735, 0.8725, 0.5319]], "relaxed_in": "r²SCAN", "starting_structure": "a guess, made by putting other elements into another crystal's structure, and relaxing or resizing it with learned potentials"}, "ground_state": {"method": "r²SCAN", "program": "dft", "energy_above_hull_meV_per_atom": 24, "magnetic_order": "ferromagnetic", "kind_of_order_is_decided_in_this_method": false}, "notes_on_the_results": {"notes": ["By Löwdin's projections, Bi1's p orbital along the axis of Vzz holds 0.65 electrons, and the two across it 0.52 each on average; Bi2's p orbital along the axis of Vzz holds 0.63 electrons, and the two across it 0.50 each on average; Bi4's p orbital along the axis of Vzz holds 0.67 electrons, and the two across it 0.51 each on average. These counts move charge from anions to cations, so they compare only between sites with like neighbours, and to about 0.03 electron. In our tests an imbalance of under 0.2 electron followed the gradient poorly.", "Where the asymmetry is near 1, Vzz's sign and axis say little.", "The remaining notes are on the crystal's structure and ground state.", "The magnetic order is undecided, since the lowest states are too close to rank with confidence."]}, "run_times": {"this_property": ["r²SCAN single point with electric field gradients (28 atoms, 120 k-points, spin-polarised, 800 eV cutoff): 12 min on 16 vCPUs (Intel Xeon).", "r²SCAN single point (28 atoms, 120 k-points, spin-polarised): 3.1 min on 16 vCPUs (Intel Xeon).", "Together these used 4.0 vCPU-hours."]}}